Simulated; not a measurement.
{"series": "Exchange of hydroxide, oxide or water for C₆H₆O₂, to give M(IV) with 2 × catecholate, at a net charge of −2", "what_changes": "the element M", "about": "These values are gathered from the members' own records, and the series may have further members that aren't given here. A pair of members is compared in the methods that have both. The methods disagree on it if two put it in opposite orders, each by more than any stated margin, and it's otherwise too close to tell if one is within that margin. Signs are counted likewise. A percentage is null where the mean size is within the margin. Agreement between methods doesn't show that they're right.", "quantities": [{"quantity": "log₁₀ K of exchange, with 12 outer waters", "methods_and_checks": ["Single points in def2-TZVPD and SMD water, with any CCSD(T) in a local approximation (DLPNO) and near its basis limit, on B3LYP-D4's structures and vibrations of the lowest forms that a learned potential proposed, at 25 °C. Any CCSD(T) has ωB97M-V's outer waters. All methods share their arrangements, which scatter by about 6 kJ/mol a solute, so small differences between members may be chance. We found too few measured constants of this sort to check it. As a rough guide, this is the check of our binding constants. Against 553 binding constants that were measured, or follow from measured constants, ωB97M-V's values with 12 outer waters were 2.5 powers of ten off on average (50% of their mean size), with a mean error of +1.8."], "members": [{"member": "Si", "note": "[SiO(C₆H₄O₂)(OH)₂]²⁻ + C₆H₆O₂ ⇌ [Si(C₆H₄O₂)₂(OH)₂]²⁻ + H₂O.", "ωB97M-V": 9.2, "PBE0-D3(BJ)": 6.8, "r²SCAN-D4": 7.1}, {"member": "Ti", "note": "[TiO(C₆H₄O₂)(OH)₂]²⁻ + C₆H₆O₂ ⇌ [Ti(C₆H₄O₂)₂(OH)₂]²⁻ + H₂O.", "ωB97M-V": 10.8, "PBE0-D3(BJ)": 10.6, "r²SCAN-D4": 11.5}, {"member": "Ge", "note": "[Ge(C₆H₄O₂)(OH)₄]²⁻ + C₆H₆O₂ ⇌ [Ge(C₆H₄O₂)₂(OH)₂]²⁻ + 2 H₂O.", "ωB97M-V": 6.9, "PBE0-D3(BJ)": 8.6, "r²SCAN-D4": 6.9}, {"member": "Hf", "note": "[Hf(C₆H₄O₂)(OH)₄]²⁻ + C₆H₆O₂ ⇌ [Hf(C₆H₄O₂)₂(OH)₂]²⁻ + 2 H₂O.", "ωB97M-V": 7.1, "PBE0-D3(BJ)": 9.2, "r²SCAN-D4": 7.5}], "agreement": {"margin": 0.5, "all methods": {"on_each_member's_sign": {"agree": 4, "disagree": 0}, "on_each_pair's_order": {"agree": 3, "disagree": 2, "too_close_to_tell": 1}}, "PBE0-D3(BJ) against ωB97M-V": {"on_each_member's_sign": {"agree": 4, "disagree": 0}, "on_each_pair's_order": {"agree": 3, "disagree": 2, "too_close_to_tell": 1}, "mean_difference": 0.3, "mean_absolute_difference_as_percent_of_the_mean_size": 18.8, "mean_absolute_difference_in_changes_between_members_as_percent_of_their_mean_size": 111.6}, "r²SCAN-D4 against ωB97M-V": {"on_each_member's_sign": {"agree": 4, "disagree": 0}, "on_each_pair's_order": {"agree": 3, "disagree": 0, "too_close_to_tell": 3}, "mean_difference": -0.25, "mean_absolute_difference_as_percent_of_the_mean_size": 9.4, "mean_absolute_difference_in_changes_between_members_as_percent_of_their_mean_size": 63.8}}}, {"quantity": "log₁₀ K of exchange, with no outer waters", "methods_and_checks": ["Single points in def2-TZVPD and SMD water, with any CCSD(T) in a local approximation (DLPNO) and near its basis limit, on B3LYP-D4's structures and vibrations of the lowest forms that a learned potential proposed, at 25 °C. Each species' form was chosen by ωB97M-V, allowing for outer waters, and so needn't be its lowest without them, or in another method. We found too few measured constants of this sort to check it. As a rough guide, this is the check of our binding constants. Against 553 binding constants that were measured, or follow from measured constants, ωB97M-V's values with no outer waters were 9.3 powers of ten off on average (185% of their mean size), with a mean error of +9.3."], "members": [{"member": "Si", "note": "[SiO(C₆H₄O₂)(OH)₂]²⁻ + C₆H₆O₂ ⇌ [Si(C₆H₄O₂)₂(OH)₂]²⁻ + H₂O.", "ωB97M-V": 11.5, "PBE0-D3(BJ)": 10.2, "r²SCAN-D4": 11.1, "LC-ωPBE-D3(BJ)": 11.6}, {"member": "Ti", "note": "[TiO(C₆H₄O₂)(OH)₂]²⁻ + C₆H₆O₂ ⇌ [Ti(C₆H₄O₂)₂(OH)₂]²⁻ + H₂O.", "ωB97M-V": 9.2, "PBE0-D3(BJ)": 9.8, "r²SCAN-D4": 11.7, "LC-ωPBE-D3(BJ)": 8.3}, {"member": "Ge", "note": "[Ge(C₆H₄O₂)(OH)₄]²⁻ + C₆H₆O₂ ⇌ [Ge(C₆H₄O₂)₂(OH)₂]²⁻ + 2 H₂O.", "ωB97M-V": 10.7, "PBE0-D3(BJ)": 11.4, "r²SCAN-D4": 11.2, "LC-ωPBE-D3(BJ)": 11.5}, {"member": "Hf", "note": "[Hf(C₆H₄O₂)(OH)₄]²⁻ + C₆H₆O₂ ⇌ [Hf(C₆H₄O₂)₂(OH)₂]²⁻ + 2 H₂O.", "ωB97M-V": 9.4, "PBE0-D3(BJ)": 10.3, "r²SCAN-D4": 10.1, "LC-ωPBE-D3(BJ)": 9.8}], "agreement": {"margin": 0.5, "all methods": {"on_each_member's_sign": {"agree": 4, "disagree": 0}, "on_each_pair's_order": {"agree": 1, "disagree": 3, "too_close_to_tell": 2}}, "PBE0-D3(BJ) against ωB97M-V": {"on_each_member's_sign": {"agree": 4, "disagree": 0}, "on_each_pair's_order": {"agree": 2, "disagree": 1, "too_close_to_tell": 3}, "mean_difference": 0.225, "mean_absolute_difference_as_percent_of_the_mean_size": 8.6, "mean_absolute_difference_in_changes_between_members_as_percent_of_their_mean_size": 81.7}, "r²SCAN-D4 against ωB97M-V": {"on_each_member's_sign": {"agree": 4, "disagree": 0}, "on_each_pair's_order": {"agree": 2, "disagree": 1, "too_close_to_tell": 3}, "mean_difference": 0.825, "mean_absolute_difference_as_percent_of_the_mean_size": 10.0, "mean_absolute_difference_in_changes_between_members_as_percent_of_their_mean_size": 108.5}, "LC-ωPBE-D3(BJ) against ωB97M-V": {"on_each_member's_sign": {"agree": 4, "disagree": 0}, "on_each_pair's_order": {"agree": 4, "disagree": 0, "too_close_to_tell": 2}, "mean_difference": 0.1, "mean_absolute_difference_as_percent_of_the_mean_size": 5.4, "mean_absolute_difference_in_changes_between_members_as_percent_of_their_mean_size": 65.9}}}, {"quantity": "the product's shortest bond from the centre to that ligand, in Å", "methods_and_checks": ["B3LYP-D4 in C-PCM water, with no outer waters. Each species' form was chosen by ωB97M-V, allowing for outer waters, and so needn't be its lowest without them, or in another method."], "members": [{"member": "Si", "note": "In [Si(C₆H₄O₂)₂(OH)₂]²⁻.", "B3LYP-D4": 1.82}, {"member": "Ti", "note": "In [Ti(C₆H₄O₂)₂(OH)₂]²⁻.", "B3LYP-D4": 1.986}, {"member": "Ge", "note": "In [Ge(C₆H₄O₂)₂(OH)₂]²⁻.", "B3LYP-D4": 1.931}, {"member": "Hf", "note": "In [Hf(C₆H₄O₂)₂(OH)₂]²⁻.", "B3LYP-D4": 2.137}]}]}